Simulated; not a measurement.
{"formula": "BaLa2ZnO5", "space_group": "I4/mcm", "property": "point defect", "of": {"defect": "Y on Ba's site"}, "method": {"name": "HSE06 supercell at one k-point, with the atoms held where r²SCAN left them after a search in PBEsol, and corrected for its size", "program": "VASP 6.6.1, with our DFT code for the band gap and the permittivities, and pydefect 0.10.1 for the correction", "known_error": "Twenty donors' levels were 0.13 eV from measured ones on average, but the eight deeper than 0.1 eV were 0.3 off and the worst 1.2."}, "notes": ["Charges from +1 to −1 were calculated, in a supercell of 72 atoms whose images lie 9.8 Å apart. There, at one mean-value k-point, away from Γ, VASP relaxed eleven defect structures with PBEsol, and then, with r²SCAN, the best at each charge that the defect held. A relaxation stops, often at its first step in the second functional, once it is predicted to gain under 4 meV more in the first or 8 meV in the second, and that gain is counted. One that runs out of steps may have up to 50 meV left. The size correction (after Kumagai and Oba) uses a static permittivity of 25 to 34 by axis.", "This Y has its usual valence at a charge of +1, so at −1 the last electrons may be trapped on the host's atoms beside it. Only the nearest neighbours are listed, so longer bonds may be left out.", "The remaining notes are on the crystal's structure and ground state.", "The gap in r²SCAN is typically 20 to 30% too narrow, by our tests."], "caution": "Some of these results are doubtful; see the notes after them.", "values": {"host_band_gap_eV": 4.65, "stable_charges": null, "transition_levels": [{"charges": "+1/-1", "above_valence_band_eV": null, "below_conduction_band_eV": null}]}, "structure": {"cell": {"a": 6.905, "c": 11.588}, "sites": [["Ba", "4a", 0, 0, 0.25], ["La", "8h", 0.1747, 0.6747, 0], ["Zn", "4b", 0, 0.5, 0.25], ["O", "4c", 0, 0, 0], ["O", "16l", 0.1452, 0.6452, 0.3661]], "relaxed_in": "r²SCAN", "starting_structure": "a measured one from the Crystallography Open Database"}, "ground_state": {"method": "r²SCAN", "program": "our DFT code", "energy_above_hull_meV_per_atom": 0, "magnetic_order": "none"}, "notes_on_the_results": {"notes": ["VASP then ran HSE06 on four of the defect's structures and on the perfect cell, with the atoms held. Those are the states that were stable in r²SCAN or might become so, and the hybrid hasn't tested any other charge. The valence-band top is the perfect cell's highest level, moved by r²SCAN's step from its k-point to the true top, and the gap of 4.7 eV is HSE06's by our DFT code.", "The study in r²SCAN has these doubts. At a charge of 0 the electron settles on La, whose empty 4f levels r²SCAN puts too low, so that charge's energy and levels aren't settled. Whether a charge more negative than 0 is stable isn't known, since that turns on an energy that this method can't give. The hybrid ran only on its structures, so a level beside a charge of 0 isn't settled here either.", "As the Fermi level rises through the gap, the defect's charge seems to go from +1 to −1. (+1/−1) isn't settled, and came out 4.57 eV above the valence-band top and 0.08 eV below the conduction-band bottom. It takes more than one electron at once, but there the charge 0 lies 0.07 eV higher by a hydrogen-like estimate, so near that a negative U isn't shown.", "Counting from the valence-band top, the study from r²SCAN's energies, in the same gap, has (+1/0) at 4.44 eV; (0/−1) at 4.58 eV. That study's energy at a charge of 0 isn't plain r²SCAN's, whose self-interaction tends to spread a carrier. The trapped electron's energy is taken from its orbital, as calculated in the same structure without that carrier. Not all of that study's levels are settled.", "At a charge of +1, it has 5 O at 2.32 Å and 4 Zn at 3.44 Å, where Ba had 10 O at 2.90 to 2.97 Å and 4 Zn at 3.45 Å (of which 5 O are now 3.31 to 3.43 Å away), and lies 0.5 Å off the site. At a charge of −1, it has 5 O at 2.31 to 2.99 Å and 3 Zn at 3.04 to 3.39 Å, where Ba had 10 O at 2.90 to 2.97 Å and 4 Zn at 3.45 Å (of which 1 Zn is now 4.02 Å away and 5 O are now 3.22 to 4.02 Å away), and lies 0.6 Å off the site.", "Much of the conduction-band bottom lies on La, whose 4f levels r²SCAN misplaces, so the defect's levels are less sure than usual. At a charge of −1 the extra electrons spread widely from each of the search's usual starting structures that settled in PBEsol, whose conduction band lies too low. So four distorted starting structures were relaxed again at a k-point where that band lies 0.55 eV higher. The lowest structure that kept those electrons localised was relaxed in r²SCAN at the usual k-point, and kept them there too.", "HSE06 often makes so wide a gap too narrow, by a few tenths of an eV or, in the widest, by over 2 eV, so levels may lie further from one edge or both than is given, and one just inside the true gap may be missed."]}, "run_times": {"this_property": ["Our DFT code, r²SCAN single point (18 atoms, 32 k-points): 10 s on 4 vCPUs (AMD EPYC).", "Our DFT code, HSE06 single point with band energies (18 atoms, 16 k-points, bands at 1 k-point): 37 s on 16 vCPUs (AMD EPYC).", "Our DFT code, r²SCAN single point with band energies (18 atoms, 75 k-points, bands at 4 k-points): 11 s on 4 vCPUs (AMD EPYC).", "Our DFT code, r²SCAN DFPT Γ-point phonons, permittivity and Born charges with their ground state (18 atoms, 32 k-points, further k-points of its own for the field's response): 23 s on 16 vCPUs (AMD EPYC).", "pydefect, finite-size charge corrections, 20 runs: 2 to 3 s each on 4 vCPUs, summing to 49 s.", "Its runs, timed or not, include those on the perfect crystal, and the semilocal search for the defect's structures."]}}